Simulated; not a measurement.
{"formula": "Fr2NaMoCl6", "space_group": "Fm-3m", "property": "refractive index and optical absorption", "method": {"name": "r²SCAN+U+rVV10 by independent particles, moved to HSE06's gap, without excitons, local fields, phonons or spin–orbit coupling", "program": "dft", "known_error": "We have no test on magnets, and in our tests on 54 other crystals with direct gaps over 1.2 eV, it missed the refractive index measured below the gap by 3% on average."}, "notes": ["In a magnet one shift for all transitions is crude, and those within an ion's own shell, which colour many such crystals, are missing. Its magnetic order, with its orbitals, has less symmetry than the given structure, and so adds to any difference between polarisations. Domains, or warmth, would average that part out.", "Spin–orbit coupling, which is left out, may change the gap and this spectrum.", "The onsets share the error of HSE06's gap. In our one test on a magnet of a 4d or 5d metal HSE06's gap was about 2 eV wider than the measured one, and in 44 magnetic insulators of 3d metals it missed by 0.7 eV on average.", "The remaining notes are on the crystal's structure and ground state.", "Nearly all the compounds of Fr from which the hull is built are copies of like elements' compounds, so a missing competing phase is likelier than usual.", "r²SCAN+U+rVV10 can choose the wrong magnetic order, or give one to a crystal that really has none."], "caution": "Some of these results are doubtful; see the notes after them.", "structure": {"cell": {"a": 10.448}, "sites": [["Fr", "8c", 0.25, 0.25, 0.25], ["Na", "4a", 0, 0, 0], ["Mo", "4b", 0.5, 0.5, 0.5], ["Cl", "24e", 0.2629, 0, 0]], "relaxed_in": "r²SCAN+U+rVV10 (U = 2.7 eV on Mo)", "starting_structure": "a guess, made by putting other elements into another crystal's structure, with its cell estimated from like compounds, by learned potentials and a fit to DFT's volumes"}, "values": {"refractive_index_at_long_wavelengths": 1.82, "electronic_permittivity": 3.32, "refractive_index_at_589_nm": 1.86, "abbe_number": 31, "onset_of_direct_absorption_at_1_per_μm_eV": 4.53, "onset_above_band_gap_eV": 0.93, "onset_of_direct_absorption_at_10_per_μm_eV": 5.08, "direct_absorption_at_589_nm_per_μm": 0, "efficiency_of_an_ideal_solar_cell_0.5_μm_thick_by_direct_absorption_percent": 0.0}, "ground_state": {"method": "r²SCAN+U+rVV10", "program": "dft", "energy_above_hull_meV_per_atom": 0, "magnetic_order": "antiferromagnetic"}, "notes_on_the_results": {"notes": ["Every transition is moved up by 0.12 eV, which makes the least direct gap 3.60 eV, as in HSE06. That is also its band gap.", "The transition across r²SCAN+U+rVV10's least direct gap is forbidden or nearly so: its Kane energy 2|p|²/m is under 0.01 eV. The first transition at that point whose mean Kane energy is 1 eV or more lies 1.67 eV higher.", "Direct absorption that is under 1 per μm, but can still matter in a thick piece, begins at the least direct gap of 3.60 eV.", "The polarisations' onsets lie close together: their spread, from where one reaches 1 per μm to where all do, is 0.01 eV.", "Up to 11 eV, the mean ε₂, smoothed by 0.1 eV, has peaks of 3.7 at 6.5 eV, 2.9 at 7.6 eV, 3.5 at 9.0 eV and 3.6 at 10.0 eV.", "The order of its spins splits polarisations that the given structure makes alike, so the spread of the onsets is unsure, and the birefringence may owe something to that order.", "The remaining notes are on the crystal's structure and ground state.", "The spins lie 7.4 Å or more apart and hardly couple, so they would be paramagnetic at all but the lowest temperatures.", "The gap in r²SCAN+U+rVV10 may be too narrow, but a U on Mo or W can also open a gap in a crystal that is really a metal."]}, "run_times": {"this_property": ["HSE06 single point with band energies (20 atoms, 8 k-points, bands at 2 k-points, spin-polarised): 24 s on 32 vCPUs (Intel Xeon).", "PBEsol+U single point (20 atoms, 4 k-points, spin-polarised): 20 s on 4 vCPUs (Intel Xeon).", "HSE06 single point (20 atoms, 8 k-points, spin-polarised): 12 s on 32 vCPUs (Intel Xeon).", "r²SCAN+U+rVV10 single point with independent-particle optics, 2 runs (20 atoms, 64 k-points, spin-polarised): 44 s (1 k-point for the optics, 53 empty bands) and 12 min (111 empty bands, k·p interpolation between the k-points) on 16 vCPUs (Intel Xeon).", "Together these used 3.7 vCPU-hours."]}}